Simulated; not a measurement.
{"formula": "Ca2IrPdN", "space_group": "P4/mmm", "property": "electric field gradients and quadrupole couplings", "method": {"name": "r²SCAN", "program": "dft", "known_error": "These runs use's own PAW data, which differ from the ground state's."}, "notes": ["The gradients are for atoms at rest. Vzz is the tensor's principal value of largest size. A coupling is the size of eQVzz/h, for the isotope's tabulated quadrupole moment Q (Stone, IAEA, INDC(NDS)-0833, 2021).", "Spin–orbit coupling is left out, which can move the gradients at and beside Ir. In our tests it moved some heavy elements' by next to nothing, and Bi's in Bi₂Se₃ by over half."], "caution": "Some of these results are doubtful; see the notes after them.", "structure": {"cell": {"a": 5, "c": 3.725}, "sites": [["Ca", "2e", 0, 0.5, 0.5], ["Ir", "1a", 0, 0, 0], ["Pd", "1c", 0.5, 0.5, 0], ["N", "1b", 0, 0, 0.5]], "relaxed_in": "r²SCAN", "starting_structure": "a calculated one from the Alexandria database"}, "values": {"sites": {"Ca": {"Vzz_1e21_V_per_m2": -3.27, "asymmetry": 0.67, "isotope": "43Ca", "quadrupole_coupling_size_MHz": 3.23, "highest_NQR_line_MHz": 0.659}, "Ir": {"Vzz_1e21_V_per_m2": -57.4, "asymmetry": 0.0, "Vzz_axis": "along c (towards a neighbouring N)", "isotope": "191Ir", "quadrupole_coupling_size_MHz": 1133, "highest_NQR_line_MHz": 566}, "Pd": {"Vzz_1e21_V_per_m2": null}, "N": {"Vzz_1e21_V_per_m2": -3.9, "asymmetry": 0.0, "isotope": "14N", "quadrupole_coupling_size_MHz": 1.93, "highest_NQR_line_MHz": 1.45}}}, "ground_state": {"method": "r²SCAN", "program": "dft", "energy_above_hull_meV_per_atom": 47, "magnetic_order": "none"}, "notes_on_the_results": {"notes": ["In 10²¹ V/m², Vzz comes out as +4.18 (asymmetry 0.00) at Pd. That isn't given as a value, since it's what is left of large parts that cancel, on which our codes have disagreed.", "By Löwdin's projections in the DFT code, Ir's d orbitals hold 7.76 electrons, and dxy + dx²−y² − (dxz + dyz)/2 − dz² is +0.93, with z along the axis of Vzz. These counts move charge from anions to cations, so they compare only between sites with like neighbours, and to about 0.03 electron. A positive imbalance makes Vzz more positive, but uneven p orbitals, which aren't counted, often outweigh it.", "The gradient at Ir is less sure than the known error says.", "At Ca and N, a coarser mesh of k-points may change the gradient by up to a quarter, or by 0.04 × 10²¹ V/m² where it is small."]}, "run_times": {"this_property": ["r²SCAN single point with electric field gradients (5 atoms, 4,312 k-points): 60 s on 4 vCPUs (Intel Xeon).", "r²SCAN single point with electric field gradients on a coarser k-mesh as a check (5 atoms, 1,944 k-points): 46 s on 4 vCPUs (Intel Xeon).", "r²SCAN single point (5 atoms, 882 k-points): 11 s on 4 vCPUs (AMD EPYC).", "Together these used 7.8 vCPU-minutes."]}}